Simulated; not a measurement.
{"formula": "EuZrF7", "space_group": "P2_1", "property": "orbital make-up of the electronic states", "method": {"name": "r²SCAN, with Löwdin's projections of the states", "program": "our DFT code", "known_error": "In our tests on 61 crystals, our DFT code and VASP agreed within 0.05 eV on a centre and 1 point on a share nine times in ten, but another choice of orbitals often changes a share by 10 to 60% of itself, and typically moves a centre by 0.1 eV, or by 0.3 for an early metal's d and 0.7 for a metal's p."}, "notes": ["Our DFT code projects the states on free atoms' orbitals, made orthogonal by Löwdin's method, and our own script averages over energy, so counts and shares are approximate.", "A shell's centre is the mean energy of the middle 80% of its filled states, over all its element's atoms, and its marks are the means around their 10% and 90% points. Its count includes its share of the bonds, so a formally empty shell has one too.", "What a shell has below the lowest energy that is counted, as in the 2s bands of N, O and F, is left out, so its count can be short.", "Energies are from the valence-band top, and states are counted down to −12 eV. A shell may have gaps between its marks, so its centre is a mean and needn't be a level. Weight in a distant band can pull a mark far out, and the centre too.", "The shares of the highest filled and the lowest empty state are means over any states that are degenerate with them. Those within 0.3 eV can differ, since a flatter band nearby can outweigh that state.", "The rest of the states lies in shells that aren't named, such as most elements' outer s, or in no orbital, as between the atoms. Most metals' empty p shells aren't projected on, so their neighbours' counts and shares take in part of that weight.", "The d shell of Eu is wide enough to take in part of the neighbours' states, so its weight in the filled states can be too high.", "These states are calculated without spin–orbit coupling, which would split Eu 4f.", "The remaining notes are on the crystal's structure and ground state.", "r²SCAN puts Eu's filled 4f levels too high, which narrows the gap of a compound of divalent Eu or closes it, and its volume can be 5% too small. It also binds trivalent Eu too weakly, by about 0.6 eV for each Eu atom beyond its usual error, in our test against measurement.", "Beside the open 4f shell of trivalent Ce, Eu or Yb, the gap in r²SCAN usually opens at the 4f levels, and was 4 to 8 times too narrow in our tests on five oxides.", "r²SCAN can choose the wrong magnetic order, or give one to a crystal that really has none."], "caution": "The crystal's structure or ground state is in some doubt; see the notes after the results.", "structure": {"cell": {"a": 6.172, "b": 5.791, "c": 8.317, "beta": 102.74}, "sites": [["Eu", "2a", 0.1531, 0, 0.1876], ["Zr", "2a", 0.3149, 0.9902, 0.7257], ["F", "2a", 0.0477, 0.3112, 0.0268], ["F", "2a", 0.0695, 0.2235, 0.7137], ["F", "2a", 0.1043, 0.7191, 0.7078], ["F", "2a", 0.2638, 0.0006, 0.4788], ["F", "2a", 0.3598, 0.9866, 0.9724], ["F", "2a", 0.4461, 0.2511, 0.2659], ["F", "2a", 0.4384, 0.7259, 0.2564]], "relaxed_in": "r²SCAN", "starting_structure": "a calculated one from the Materials Project"}, "values": {"filled_shells": {"Eu 5d": {"electrons_per_atom": 0.9, "centre_eV": -3.32, "lower_mark_eV": -4.4, "upper_mark_eV": -2.1}, "Eu 4f": {"electrons_per_atom": 6.1, "centre_eV": -0.54, "lower_mark_eV": -1.7, "upper_mark_eV": 0.0}, "Zr 4d": {"electrons_per_atom": 1.5, "centre_eV": -3.8, "lower_mark_eV": -4.6, "upper_mark_eV": -2.7}, "F 2p": {"electrons_per_atom": 5.5, "centre_eV": -2.62, "lower_mark_eV": -4.1, "upper_mark_eV": -1.5}}, "shares_within_0.3_eV_of_the_valence_band_top_percent": {"Eu 4f": 93, "F 2p": 6, "the rest": 1}, "shares_within_0.3_eV_of_the_conduction_band_bottom_percent": {"Eu 4f": 94, "F 2p": 5, "the rest": 1}, "shares_of_the_highest_filled_state_percent": {"Eu 4f": 89, "F 2p": 10, "the rest": 1}, "shares_of_the_lowest_empty_state_percent": {"Eu 4f": 96, "F 2p": 3, "the rest": 1}, "other_spins_edge_below_the_valence_band_top_eV": 1.15, "other_spins_edge_above_the_conduction_band_bottom_eV": 3.73, "top_and_bottom_have_opposite_spins": false}, "ground_state": {"method": "r²SCAN", "program": "our DFT code", "energy_above_hull_meV_per_atom": 23, "magnetic_order": "ferromagnetic", "kind_of_order_is_decided_in_this_method": false}, "notes_on_the_results": {"notes": ["The remaining notes are on the crystal's structure and ground state.", "Another structure of this formula, one built by analogy in space group P2_1/c, lies 6 meV per atom below the crystal.", "Its Eu has a moment of about 6 μB, which marks it as trivalent, or nearly so. The real trivalent ion has no moment in its ground state, since its orbital moment, which is left out here, cancels its spin. r²SCAN also puts its one empty majority-spin 4f level at or just above the Fermi level, which closes any real gap or makes it far too narrow.", "The magnetic order is undecided, since the lowest states are too close to rank with confidence."]}, "run_times": {"this_property": ["Our DFT code, r²SCAN single point with density of states (18 atoms, 100 k-points, 630-point k-mesh for the density of states, spin-polarised): 4.8 min on 16 vCPUs (Intel Xeon)."]}}